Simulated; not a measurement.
{"formula": "BiBO3", "space_group": "P2_1/c", "property": "point defect", "of": {"defect": "Sn on Bi's site"}, "method": {"name": "HSE06 supercell at one k-point, with the atoms held where r²SCAN left them after a search in PBEsol, and corrected for its size", "program": "VASP 6.6.1, with our DFT code for the band gap and the permittivities, and pydefect 0.10.1 for the correction"}, "notes": ["Charges from +1 to −1 were calculated, in a supercell of 80 atoms whose images lie 10.1 Å apart. There, at one mean-value k-point, away from Γ, VASP relaxed nine defect structures with PBEsol, and then, with r²SCAN, the best at each charge that the defect held. A relaxation stops, often at its first step in the second functional, once it is predicted to gain under 4 meV more in the first or 8 meV in the second, and that gain is counted. One that runs out of steps may have up to 50 meV left. The size correction (after Kumagai and Oba) uses a static permittivity of 12 to 24 by axis.", "Only the nearest neighbours are listed, so longer bonds may be left out.", "In such a compound of Bi, HSE06's gap may be too wide as well as too narrow, and the levels' depths err with it.", "The remaining notes are on the crystal's structure and ground state.", "With spin–orbit coupling a gap in r²SCAN is usually too narrow, so it needn't be nearer the real one than the gap without."], "structure": {"cell": {"a": 6.616, "b": 5.052, "c": 8.321, "beta": 109.25}, "sites": [["Bi", "4e", 0.2414, 0.2395, 0.1237], ["B", "4e", 0.2895, 0.7472, 0.8878], ["O", "4e", 0.1651, 0.6229, 0.4663], ["O", "4e", 0.2614, 0.0223, 0.363], ["O", "4e", 0.4296, 0.615, 0.3281]], "relaxed_in": "r²SCAN", "starting_structure": "a measured one from the Crystallography Open Database"}, "values": {"host_band_gap_eV": 4.43, "stable_charges": [1, -1], "transition_levels": [{"charges": "+1/-1", "above_valence_band_eV": 2.17, "below_conduction_band_eV": 2.26}]}, "ground_state": {"method": "r²SCAN", "program": "our DFT code", "energy_above_hull_meV_per_atom": 0, "magnetic_order": "none"}, "notes_on_the_results": {"notes": ["VASP then ran HSE06 on three of the defect's structures and on the perfect cell, with the atoms held. Those are the states that were stable in r²SCAN or might become so, and the hybrid hasn't tested any other charge. The valence-band top is the perfect cell's highest level, moved by r²SCAN's step from its k-point to the true top, and the gap of 4.4 eV is HSE06's by our DFT code. These values leave out spin–orbit coupling, which narrows the ground state's gap by 0.46 eV.", "As the Fermi level rises through the gap, the defect's charge goes from +1 to −1. (+1/−1) lies 2.17 eV above the valence-band top and 2.26 eV below the conduction-band bottom. It takes more than one electron at once (negative U), and there the charge 0 lies 0.30 eV higher.", "Counting from the valence-band top, the study from r²SCAN's energies, in the same gap, has (+1/−1) at 2.14 eV.", "At a charge of −1, it has 6 O at 2.20 to 2.71 Å, where Bi had 6 O at 2.17 to 2.61 Å. At a charge of +1, it has 6 O at 2.05 to 2.26 Å, where Bi had 6 O at 2.17 to 2.61 Å.", "The remaining notes are on the crystal's structure and ground state.", "Without spin–orbit coupling, a wide gap in r²SCAN of an oxide of Bi is typically within about 10% of the measured edge of absorption."], "on_the_method": {"known_error": "Twenty donors' levels were 0.13 eV from measured ones on average, but the eight deeper than 0.1 eV were 0.3 off and the worst 1.2."}}, "run_times": {"this_property": ["Our DFT code, r²SCAN single point, 2 runs (20 atoms): 7 s (36 k-points) and 19 s (150 k-points) on 4 vCPUs.", "Our DFT code, HSE06 single point with band energies (20 atoms, 24 k-points, bands at 3 k-points): 1.8 min on 16 vCPUs (Intel Xeon).", "Our DFT code, r²SCAN single point with band energies (20 atoms, 72 k-points, bands at 4 k-points): 21 s on 4 vCPUs (AMD EPYC).", "Our DFT code, r²SCAN DFPT Γ-point phonons, permittivity and Born charges with their ground state (20 atoms, 36 k-points, further k-points of its own for the field's response): 41 s on 16 vCPUs (AMD EPYC).", "pydefect, finite-size charge corrections, 10 runs: 1 to 3 s each on 4 vCPUs (AMD EPYC), summing to 20 s.", "Its runs, timed or not, include those on the perfect crystal, and the semilocal search for the defect's structures."]}}